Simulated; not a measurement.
{"subject": "Diffusion of one Mo adatom at an A step (with a square microfacet) of Hf(0001)", "series": ["Adatoms at an A step (with a square microfacet) of Hf(0001), in which the adatom changes", "Mo adatoms at an A step (with a square microfacet) of metals' close-packed faces, in which the substrate's metal changes"], "substrate": "The cell has Hf₁₀₈ and one adatom, in 9.48 × 22.45 Å at 90°, and is 25.9 Å high. It was cut from the hcp crystal (a = 3.160 Å in PBEsol, and r²SCAN+rVV10's c/a of 1.577), with close-packed rows along x, and its lowest 54 atoms are held. The slab is the vicinal (1 0 -1 8) face, whose straight steps have no kinks and lie only four or five rows apart. The clean slab was relaxed in each semilocal method, also from one random shake, which found nothing lower by over 0.02 eV. No other reconstruction was tried, whatever the real face does.", "method": {"PBEsol": "Plane-wave PAW in the DFT code, with a cutoff of 420 eV (the middle of a smooth one), 4 × 2 k-points shifted off Γ, Gaussian smearing of 0.15 eV extrapolated to zero, and a dipole correction. Spin is collinear, with a free moment. Each site and saddle is converged to 0.03 eV/Å on DFT's own forces, and each saddle's DFT curvature along its path is negative or nearly zero, unless a doubt says otherwise. Forces had an SCF tolerance of 1e-6 eV an atom, which is looser than the default. Each energy had the default, and the program's search for lower electronic states. In a magnetic slab that search keeps the order of the slab's moments.", "r²SCAN+rVV10": "Converged in the same way at its own lattice constant (+0.8%), with a cutoff of 450 eV. Its points began at PBEsol's, and it had no search of its own for other sites or paths.", "RPBE": "Converged in the same way at its own lattice constant (+2.3%), with a cutoff of 420 eV. Its points began at PBEsol's, and it had no search of its own for other sites or paths.", "search": "The learned potential PET-MAD-S v1.6.0, corrected to this case's 49 PBEsol points, proposed the structures. From 21 unlike places it found 4 sites and traced 3 paths between sites, and 1 exchange with one surface atom, of which DFT followed the lowest if it came within about 0.6 eV of the hops. Every energy here is DFT's, but which sites a saddle joins, and the stability of each point in other directions, rest on that corrected potential.", "left_out": "The energies have no zero-point or thermal part, and no spin–orbit coupling. The cell is neutral, and the surface has no defects but those named."}, "known_errors": ["Against 5 measured barriers along steps, r²SCAN+rVV10's median error is 35% (0.27 eV), and against 10 measured Ehrlich–Schwoebel barriers it is 0.15 eV (120% of their mean size), with 0.68 eV the worst. PBEsol's are 39% and 136%, and RPBE's 30% and 98%. Always guessing the median measured value would err by 18% and 0.05 eV (44%), so both miss our marks. It was noticed afterwards that one measured descent probably counts from a trap at the step's brink. Counted so, r²SCAN+rVV10's median error falls to 0.10 eV (85%), which still misses. Real steps have kinks, at which descent can be easier. On flat faces, mostly of metals, r²SCAN+rVV10's barriers have a median error of 26% against 87 measurements, which misses our mark of 20%.", "Against 26 measured adsorption energies of metal atoms, nearly all on metals, r²SCAN+rVV10's median error is 26% (0.53 eV; always guessing the measured median gives 15%), and it binds too strongly in 21. That misses our mark of 10%.", "A harder search from other starts, begun on another potential, was made for 7 random cases of this sort (1 slower one had not ended, and may do worse). It changed none of 27 barriers by over 0.03 eV, and 1 more had a value in only one of the searches. Rearranged structures are only met by chance, and it met one over 0.1 eV below the usual search's lowest in none of those cases.", "In 4 random cases at steps, one more layer with a finer k-mesh and more vacuum changed barriers by a mean of 0.02 eV (4% of their mean size) and at most 0.05 eV, and adsorption energies by a mean of 0.01 eV (1% or less of their mean size) and at most 0.01 eV. It changed one case's Ehrlich–Schwoebel barriers by more, from +0.09 to -0.06 eV by a hop, and from -0.07 to -0.16 by exchange. Wider terraces weren't tried. "], "meanings": "An adsorption energy is from the clean slab and the free atom, and is negative where the atom binds. The terrace's hop runs along the step, between the first and second rows behind the edge's own. A barrier for descending counts from the lowest site at the brink, or from the terrace's if the brink has none. An Ehrlich–Schwoebel barrier is the descent's saddle less that of the terrace's hop. In an exchange the adatom takes the place of an atom of the edge, and pushes it out to the step's foot. Exchange on the terrace and along the foot isn't covered, though on some (100) faces it is the terrace's easier move.", "doubts": ["Some of these results are doubtful; see the notes after them."], "energies_eV": {"barrier for hopping along the step's foot": {"PBEsol": 0.945, "r²SCAN+rVV10": 0.875, "RPBE": 0.943}, "barrier for descending by exchange": {"PBEsol": 0.041, "r²SCAN+rVV10": 0.191, "RPBE": 0.068}, "adsorption energy at the step's foot": {"PBEsol": -6.25, "r²SCAN+rVV10": -5.07, "RPBE": -4.898}}, "not_found": ["PBEsol has no barrier for hopping on the terrace, as its search found no stable site or no path for that.", "PBEsol has no barrier for descending by a hop, as it didn't converge on a saddle at the top of the path."], "agreement_between_methods": ["The barrier for hopping along the step's foot spans 0.070 eV among these 3 methods, or 8% of their mean size.", "The adsorption energy at the step's foot spans 1.352 eV among these 3 methods, or 25% of their mean size.", "They agree on the sign of each energy that more than one of them gives."], "rates_per_second": {"about": "At 25, 100, 250 and 400 °C, for crossing one copy of that saddle from the site that its barrier counts from, by transition-state theory with no tunnelling or recrossing. Every method takes PBEsol's prefactors, which treat the adatom alone, on a held slab, as a quantum harmonic oscillator. The prefactors haven't been checked against measurements, and an error of 0.1 eV in a barrier changes a rate 49-fold at 25 °C and 5.6-fold at 400 °C.", "hopping along the step's foot": {"prefactor": "4.2e12, 4.1e12, 4.1e12, 4.1e12 (from vibrations of 3.8, 4.1 and 4.5 THz at the site, and 3.1 and 5.4 THz across the saddle)", "PBEsol": "4.4e-4, 7.1e-1, 3.2e3, 3.5e5", "r²SCAN+rVV10": "6.7e-3, 6.3e0, 1.5e4, 1.2e6", "RPBE": "4.8e-4, 7.6e-1, 3.4e3, 3.6e5", "fastest_over_slowest": "15, 8.8, 4.7, 3.3"}, "descending by exchange": {"prefactor": "4.2e12, 4.1e12, 4.1e12, 4.1e12 (assumed to be that for hopping along the step's foot, so these rates may be tenfold off or more)", "note": "The barrier is under 3 kT from 25 °C in PBEsol and RPBE. The motion is then no longer by separate hops, and the rate is only a scale.", "PBEsol": "8.4e11, 1.2e12, 1.7e12, 2.0e12", "r²SCAN+rVV10": "2.5e9, 1.1e10, 5.9e10, 1.5e11", "RPBE": "2.9e11, 5.0e11, 9.1e11, 1.3e12", "fastest_over_slowest": "3.4e2, 1.1e2, 28, 13"}}, "sites_and_saddles_in_PBEsol": {"site at the brink": {"nearest_neighbours_A": "1 Hf at 2.39, 1 Hf at 2.56, 1 Hf at 2.62", "distance_beyond_the_edge's_row_A": -1.35, "height_over_the_edge's_row_A": 1.69, "most_displaced_atom_of_the_slab": "Hf, by 0.27 Å", "adatom's_Hirshfeld_moment_muB": 0.0, "change_in_the_work_function_eV": 0.01, "atoms_around_the_adatom_A": "Mo 0.00 0.00 0.00; Hf -0.11 1.96 -1.37; Hf 1.44 -0.81 -1.95; Hf -1.64 -0.79 -1.88; Hf 2.96 1.59 -1.26; Hf -3.23 1.62 -1.27"}, "saddle of the descent by exchange": {"nearest_neighbours_A": "1 Hf at 2.42, 1 Hf at 2.50, 1 Hf at 2.77, 1 Hf at 2.81", "distance_beyond_the_edge's_row_A": -0.99, "height_over_the_edge's_row_A": 1.45, "most_displaced_atom_of_the_slab": "Hf, by 0.66 Å", "adatom's_Hirshfeld_moment_muB": 0.0, "change_in_the_work_function_eV": -0.02, "adatom's_rough_share_of_the_motion_along_the_path": 0.24, "atoms_around_the_adatom_A": "Mo 0.00 0.00 0.00; Hf -0.88 1.93 -1.16; Hf 0.94 -1.40 -1.85; Hf 2.26 1.23 -1.01; Hf -2.08 -1.00 -1.60; Hf 0.70 1.05 -3.61"}, "site at the step's foot": {"nearest_neighbours_A": "2 Hf at 2.57, 2 Hf at 2.60", "distance_beyond_the_edge's_row_A": 2.11, "height_over_the_edge's_row_A": -0.42, "most_displaced_atom_of_the_slab": "Hf, by 0.14 Å", "adatom's_Hirshfeld_moment_muB": 0.0, "change_in_the_work_function_eV": 0.05, "atoms_around_the_adatom_A": "Mo 0.00 0.00 0.00; Hf -1.64 0.32 -1.96; Hf 1.64 0.32 -1.96; Hf -1.58 -2.06 0.04; Hf 1.58 -2.06 0.04; Hf 0.00 2.92 -1.30; Hf 0.00 -2.24 -2.44"}, "saddle along the step's foot": {"nearest_neighbours_A": "1 Hf at 2.46, 2 Hf at 2.72, 1 Hf at 2.85", "distance_beyond_the_edge's_row_A": 3.19, "height_over_the_edge's_row_A": -0.62, "most_displaced_atom_of_the_slab": "Hf, by 0.43 Å", "adatom's_Hirshfeld_moment_muB": 0.0, "change_in_the_work_function_eV": 0.01, "adatom's_rough_share_of_the_motion_along_the_path": 0.87, "atoms_around_the_adatom_A": "Mo 0.00 0.00 0.00; Hf 0.00 -0.83 -2.32; Hf 1.55 1.80 -1.33; Hf -1.55 1.80 -1.33; Hf 0.00 -2.84 -0.22; Hf 3.04 -0.84 -1.85; Hf -3.04 -0.84 -1.85"}}, "clean_surface": {"work_function_eV": {"PBEsol": 4.02, "r²SCAN+rVV10": 4.0, "RPBE": 3.8}, "largest_Hirshfeld_moment_of_an_atom_muB": {"PBEsol": 0.0, "r²SCAN+rVV10": 0.83, "RPBE": 0.3}}, "free_atom": {"moment_muB": {"PBEsol": 6.0, "r²SCAN+rVV10": 6.0, "RPBE": 6.0}}, "notes_on_the_results": {"doubts": ["For the clean slab, the program warned in r²SCAN+rVV10 that a lower magnetic order may exist.", "For the site at the step's foot, the program warned in RPBE that it couldn't confirm the electronic state as the lowest.", "The clean slab is magnetic in r²SCAN+rVV10 (up to 0.83 μB on an atom) and RPBE (up to 0.30 μB on an atom), but not in PBEsol. That magnetism may be an error of the functional, which its values then carry."]}, "run_times": ["r²SCAN+rVV10 relaxation of a bulk metal in the DFT code (2 atoms): 16 s on 8 vCPUs (AMD EPYC).", "r²SCAN+rVV10 relaxation of a clean slab (108 atoms): 585 s on one H100.", "PBEsol relaxation of a bulk metal in the DFT code (2 atoms): 10 s on 8 vCPUs (AMD EPYC).", "PBEsol relaxation of a clean slab, 2 runs (108 atoms): 28 to 57 s each on one H100.", "search for sites and paths on the learned potential PET-MAD-S v1.6.0 (109 atoms): 602 s on 8 vCPUs (AMD EPYC).", "PBEsol single points that steer the search in the DFT code, 9 runs (109 atoms): 26 to 53 s each on one H100.", "search for sites and paths on the learned potential PET-MAD-S v1.6.0, corrected to the DFT points so far, 5 runs (109 atoms): 212 to 1,187 s each on 8 vCPUs (AMD EPYC, Intel Xeon).", "PBEsol points that settle a minimum, and its search for lower states, in the DFT code, 3 runs (109 atoms): 85 to 192 s each on one H100.", "PBEsol points that settle a saddle, and its search for lower states, in the DFT code, 6 runs (109 atoms): 70 to 132 s each on one H100.", "PBEsol single point of a clean slab, with the search for lower states, in the DFT code (108 atoms): 55 s on one H100.", "PBEsol states of a free atom in the DFT code (1 atoms): 10 s on 8 vCPUs (AMD EPYC).", "PBEsol single points for the adatom's vibrations in the DFT code, 2 runs (109 atoms): 53 to 56 s each on one H100.", "r²SCAN+rVV10 single point of a clean slab, with the search for lower states, in the DFT code (108 atoms): 135 s on one H100.", "r²SCAN+rVV10 states of a free atom in the DFT code (1 atoms): 25 s on 8 vCPUs (AMD EPYC).", "r²SCAN+rVV10 points that settle a minimum, and its search for lower states, in the DFT code, 2 runs (109 atoms): 211 to 414 s each on one H100.", "r²SCAN+rVV10 points that settle a saddle, and its search for lower states, in the DFT code, 2 runs (109 atoms): 293 to 315 s each on one H100.", "RPBE relaxation of a bulk metal in the DFT code (2 atoms): 22 s on 8 vCPUs (AMD EPYC).", "RPBE relaxation of a clean slab, 2 runs (108 atoms): 113 to 248 s each on one H100.", "RPBE single point of a clean slab, with the search for lower states, in the DFT code (108 atoms): 318 s on one H100.", "RPBE states of a free atom in the DFT code (1 atoms): 9 s on 8 vCPUs (AMD EPYC).", "RPBE points that settle a minimum, and its search for lower states, in the DFT code, 2 runs (109 atoms): 247 to 362 s each on one H100.", "RPBE points that settle a saddle, and its search for lower states, in the DFT code, 2 runs (109 atoms): 377 to 574 s each on one H100."]}